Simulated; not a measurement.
{"material": "amorphous Y₀.₆Ge₀.₄O₁.₇ on 4H-SiC", "family": "amorphous insulators on GaN and silicon carbide", "design": {"channel": "4H-SiC", "host": "Y", "guest": "Ge", "share": 0.4, "nitrogen": 0}, "what": "one periodic stack of amorphous Y₀.₆Ge₀.₄O₁.₇ and 4H-SiC(0001), with two interfaces", "formula": "Y22C120Ge15H24O75Si120", "method": "Quenched from the melt with the learned potential PET-MAD, and partly relaxed in r²SCAN with the channel's inner planes held. The barriers use this stack's line-up, HSE06 edges for the channel, and dielectric-dependent PBE0 edges for the vibrating glass. The channel is two mirrored halves, whose backs are capped with hydrogen and face each other across a gap.", "check_against_measurements": {"summary": "Barriers for holes were compared with 18 photoemission values from three groups, mostly of simple oxides on GaN. A change of insulator within one group's values was 0.63 eV off, against 1.03 eV for predicting no change, but among the metal oxides alone it was hardly better than predicting no change. Barriers for electrons failed the same check (1.6 eV off, no better than no change), and oxynitrides, the interface's own dipole and the other properties are unchecked.", "properties": {"barrier for holes": {"bar": "missed, with an error in a change of 0.63 eV, where 0.5 was allowed and predicting no change gives 1.03", "least_change_taken_as_resolved": "0.65 eV"}}, "failed": {"barrier for electrons": "an error in a change of 1.63 eV, against a bar of 0.50 and 1.60 for predicting no change"}}, "known_limit": "Against 12 measured cases on GaN and SiC, ten of this method's conduction edges were within about 0.8 eV, as often high as low. MgO's was about 3 eV too low, and that of an oxide of Al and Ti 1.5 eV too high. So a change in the barrier for electrons between insulators was no better than predicting none.", "caveats": ["By our own rule, a cell is partly crystallised if its cations' strongest Bragg peak is over half a perfect crystal's. Glassy ones have 0.15 to 0.4 of it, and some lie between.", "The hybrid's gaps of these glasses can miss those of real films by about 2 eV either way. Silica's is 9.9 eV against a measured 8.9 (Afanas'ev and Stesmans, 2000), and MgO's barriers on GaN are 2.3 eV for holes and 0.1 for electrons, against a measured 1.2 and 2.8 (Supardan and colleagues, 2019)."], "quench_ps": 13.8, "partly_crystallised": false, "strongest_bragg_peak_of_the_cations": 0.216, "barriers_ev": {"electrons": null, "holes": null}, "r2scan_gap_at_one_k_point_ev": 0.02, "largest_force_left_ev_angstrom": 0.191, "structure_from_learned_potential": {"lattice_angstrom": [[9.228, 5.328, 0.0], [-9.228, 5.328, 0.0], [0.0, 0.0, 45.177]], "sites_fractional": [["Si", 0.9967, 0.5004, 0.6079], ["Si", 0.1691, 0.831, 0.6074], ["Si", 0.0024, 0.0028, 0.6073], ["Si", 0.169, 0.3407, 0.6075], ["Si", 0.3303, 0.6693, 0.6062], ["Si", 0.3363, 0.1717, 0.6051], ["Si", 0.4997, 0.5043, 0.6064], ["Si", 0.6713, 0.8362, 0.6078], ["Si", 0.5005, 0.0096, 0.6066], ["Si", 0.6657, 0.3415, 0.6056], ["Si", 0.8335, 0.6776, 0.6108], ["Si", 0.8313, 0.1689, 0.6061], ["C", 0.1645, 0.6667, 0.5924], ["C", 0.332, 0.0009, 0.5925], ["C", 0.1677, 0.1709, 0.5936], ["C", 0.3335, 0.5051, 0.5922], ["C", 0.5025, 0.8396, 0.5948], ["C", 0.4991, 0.3374, 0.5914], ["C", 0.6685, 0.671, 0.5932], ["C", 0.8352, 0.0021, 0.5929], ["C", 0.666, 0.1724, 0.5922], ["C", 0.8334, 0.5088, 0.5944], ["C", 0.0031, 0.8359, 0.5941], ["C", 0.9994, 0.3351, 0.5927], ["Si", 0.1658, 0.6663, 0.551], ["Si", 0.3328, 0.9997, 0.5508], ["Si", 0.1664, 0.1674, 0.5513], ["Si", 0.333, 0.5008, 0.5509], ["Si", 0.5009, 0.8345, 0.5516], ["Si", 0.4999, 0.3341, 0.5504], ["Si", 0.6676, 0.6676, 0.5515], ["Si", 0.8338, 0.0, 0.5512], ["Si", 0.6665, 0.1677, 0.5507], ["Si", 0.8335, 0.5025, 0.5519], ["Si", 0.0001, 0.833, 0.5517], ["Si", 0.0, 0.3338, 0.5512], ["C", 0.1667, 0.5, 0.5371], ["C", 0.3333, 0.8333, 0.5371], ["C", 0.1667, 1.0, 0.5371], ["C", 0.3333, 0.3333, 0.5371], ["C", 0.5, 0.6667, 0.5371], ["C", 0.5, 0.1667, 0.5371], ["C", 0.6667, 0.5, 0.5371], ["C", 0.8333, 0.8333, 0.5371], ["C", 0.6667, 1.0, 0.5371], ["C", 0.8333, 0.3333, 0.5371], ["C", 0.0, 0.6667, 0.5371], ["C", 0.0, 0.1667, 0.5371], ["Si", 0.1667, 0.5, 0.4951], ["Si", 0.3333, 0.8333, 0.4951], ["Si", 0.1667, 1.0, 0.4951], ["Si", 0.3333, 0.3333, 0.4951], ["Si", 0.5, 0.6667, 0.4951], ["Si", 0.5, 0.1667, 0.4951], ["Si", 0.6667, 0.5, 0.4951], ["Si", 0.8333, 0.8333, 0.4951], ["Si", 0.6667, 1.0, 0.4951], ["Si", 0.8333, 0.3333, 0.4951], ["Si", 0.0, 0.6667, 0.4951], ["Si", 0.0, 0.1667, 0.4951], ["C", 0.1667, 0.6667, 0.4812], ["C", 0.3333, 0.0, 0.4812], ["C", 0.1667, 0.1667, 0.4812], ["C", 0.3333, 0.5, 0.4812], ["C", 0.5, 0.8333, 0.4812], ["C", 0.5, 0.3333, 0.4812], ["C", 0.6667, 0.6667, 0.4812], ["C", 0.8333, 0.0, 0.4812], ["C", 0.6667, 0.1667, 0.4812], ["C", 0.8333, 0.5, 0.4812], ["C", 0.0, 0.8333, 0.4812], ["C", 0.0, 0.3333, 0.4812], ["Si", 0.1667, 0.6667, 0.4394], ["Si", 0.3333, 0.0, 0.4394], ["Si", 0.1667, 0.1667, 0.4394], ["Si", 0.3333, 0.5, 0.4394], ["Si", 0.5, 0.8333, 0.4394], ["Si", 0.5, 0.3333, 0.4394], ["Si", 0.6667, 0.6667, 0.4394], ["Si", 0.8333, 0.0, 0.4394], ["Si", 0.6667, 0.1667, 0.4394], ["Si", 0.8333, 0.5, 0.4394], ["Si", 0.0, 0.8333, 0.4394], ["Si", 0.0, 0.3333, 0.4394], ["C", 1.0, 0.5, 0.4256], ["C", 0.1667, 0.8333, 0.4256], ["C", 0.0, 0.0, 0.4256], ["C", 0.1667, 0.3333, 0.4256], ["C", 0.3333, 0.6667, 0.4256], ["C", 0.3333, 0.1667, 0.4256], ["C", 0.5, 0.5, 0.4256], ["C", 0.6667, 0.8333, 0.4256], ["C", 0.5, 1.0, 0.4256], ["C", 0.6667, 0.3333, 0.4256], ["C", 0.8333, 0.6667, 0.4256], ["C", 0.8333, 0.1667, 0.4256], ["Si", 1.0, 0.5, 0.3837], ["Si", 0.1667, 0.8333, 0.3837], ["Si", 0.0, 0.0, 0.3837], ["Si", 0.1667, 0.3333, 0.3837], ["Si", 0.3333, 0.6667, 0.3837], ["Si", 0.3333, 0.1667, 0.3837], ["Si", 0.5, 0.5, 0.3837], ["Si", 0.6667, 0.8333, 0.3837], ["Si", 0.5, 1.0, 0.3837], ["Si", 0.6667, 0.3333, 0.3837], ["Si", 0.8333, 0.6667, 0.3837], ["Si", 0.8333, 0.1667, 0.3837], ["C", 0.1667, 0.6667, 0.3697], ["C", 0.3333, 0.0, 0.3697], ["C", 0.1667, 0.1667, 0.3697], ["C", 0.3333, 0.5, 0.3697], ["C", 0.5, 0.8333, 0.3697], ["C", 0.5, 0.3333, 0.3697], ["C", 0.6667, 0.6667, 0.3697], ["C", 0.8333, 0.0, 0.3697], ["C", 0.6667, 0.1667, 0.3697], ["C", 0.8333, 0.5, 0.3697], ["C", 0.0, 0.8333, 0.3697], ["C", 0.0, 0.3333, 0.3697], ["H", 0.1667, 0.6667, 0.346], ["H", 0.3333, 0.0, 0.346], ["H", 0.1667, 0.1667, 0.346], ["H", 0.3333, 0.5, 0.346], ["H", 0.5, 0.8333, 0.346], ["H", 0.5, 0.3333, 0.346], ["H", 0.6667, 0.6667, 0.346], ["H", 0.8333, 0.0, 0.346], ["H", 0.6667, 0.1667, 0.346], ["H", 0.8333, 0.5, 0.346], ["H", 0.0, 0.8333, 0.346], ["H", 0.0, 0.3333, 0.346], ["Si", 0.9983, 0.5023, 0.9972], ["Si", 0.1635, 0.8334, 0.9986], ["Si", 0.0035, 0.0049, 0.0014], ["Si", 0.1678, 0.3316, 0.9989], ["Si", 0.3362, 0.6693, 0.9979], ["Si", 0.3304, 0.1632, 0.0031], ["Si", 0.4982, 0.5029, 0.0014], ["Si", 0.6675, 0.8325, 0.9986], ["Si", 0.4987, 0.9996, 0.9999], ["Si", 0.663, 0.3376, 1.0], ["Si", 0.8326, 0.6684, 0.0001], ["Si", 0.8284, 0.164, 0.9982], ["C", 0.1671, 0.6671, 0.0126], ["C", 0.3323, 0.9969, 0.0145], ["C", 0.1673, 0.1695, 0.0159], ["C", 0.3306, 0.501, 0.0136], ["C", 0.5012, 0.8342, 0.0136], ["C", 0.4978, 0.3346, 0.0148], ["C", 0.6654, 0.6672, 0.0146], ["C", 0.8327, 0.0009, 0.0135], ["C", 0.6651, 0.1693, 0.0132], ["C", 0.8322, 0.5001, 0.0137], ["C", 0.9999, 0.8355, 0.0145], ["C", 0.9985, 0.3323, 0.0115], ["Si", 0.1668, 0.6667, 0.0546], ["Si", 0.3329, 0.9984, 0.0558], ["Si", 0.1665, 0.1674, 0.0565], ["Si", 0.3324, 0.5004, 0.0554], ["Si", 0.5, 0.8331, 0.0551], ["Si", 0.5002, 0.334, 0.0562], ["Si", 0.6666, 0.6672, 0.0557], ["Si", 0.8329, 0.0001, 0.0552], ["Si", 0.6667, 0.1673, 0.0552], ["Si", 0.8335, 0.5, 0.0552], ["Si", 0.0002, 0.8335, 0.0556], ["Si", 0.9997, 0.3332, 0.0544], ["C", 0.1667, 0.5, 0.0695], ["C", 0.3333, 0.8333, 0.0695], ["C", 0.1667, 1.0, 0.0695], ["C", 0.3333, 0.3333, 0.0695], ["C", 0.5, 0.6667, 0.0695], ["C", 0.5, 0.1667, 0.0695], ["C", 0.6667, 0.5, 0.0695], ["C", 0.8333, 0.8333, 0.0695], ["C", 0.6667, 1.0, 0.0695], ["C", 0.8333, 0.3333, 0.0695], ["C", 0.0, 0.6667, 0.0695], ["C", 0.0, 0.1667, 0.0695], ["Si", 0.1667, 0.5, 0.1115], ["Si", 0.3333, 0.8333, 0.1115], ["Si", 0.1667, 1.0, 0.1115], ["Si", 0.3333, 0.3333, 0.1115], ["Si", 0.5, 0.6667, 0.1115], ["Si", 0.5, 0.1667, 0.1115], ["Si", 0.6667, 0.5, 0.1115], ["Si", 0.8333, 0.8333, 0.1115], ["Si", 0.6667, 1.0, 0.1115], ["Si", 0.8333, 0.3333, 0.1115], ["Si", 0.0, 0.6667, 0.1115], ["Si", 0.0, 0.1667, 0.1115], ["C", 0.1667, 0.6667, 0.1254], ["C", 0.3333, 0.0, 0.1254], ["C", 0.1667, 0.1667, 0.1254], ["C", 0.3333, 0.5, 0.1254], ["C", 0.5, 0.8333, 0.1254], ["C", 0.5, 0.3333, 0.1254], ["C", 0.6667, 0.6667, 0.1254], ["C", 0.8333, 0.0, 0.1254], ["C", 0.6667, 0.1667, 0.1254], ["C", 0.8333, 0.5, 0.1254], ["C", 0.0, 0.8333, 0.1254], ["C", 0.0, 0.3333, 0.1254], ["Si", 0.1667, 0.6667, 0.1672], ["Si", 0.3333, 0.0, 0.1672], ["Si", 0.1667, 0.1667, 0.1672], ["Si", 0.3333, 0.5, 0.1672], ["Si", 0.5, 0.8333, 0.1672], ["Si", 0.5, 0.3333, 0.1672], ["Si", 0.6667, 0.6667, 0.1672], ["Si", 0.8333, 0.0, 0.1672], ["Si", 0.6667, 0.1667, 0.1672], ["Si", 0.8333, 0.5, 0.1672], ["Si", 0.0, 0.8333, 0.1672], ["Si", 0.0, 0.3333, 0.1672], ["C", 1.0, 0.5, 0.181], ["C", 0.1667, 0.8333, 0.181], ["C", 0.0, 0.0, 0.181], ["C", 0.1667, 0.3333, 0.181], ["C", 0.3333, 0.6667, 0.181], ["C", 0.3333, 0.1667, 0.181], ["C", 0.5, 0.5, 0.181], ["C", 0.6667, 0.8333, 0.181], ["C", 0.5, 1.0, 0.181], ["C", 0.6667, 0.3333, 0.181], ["C", 0.8333, 0.6667, 0.181], ["C", 0.8333, 0.1667, 0.181], ["Si", 1.0, 0.5, 0.2229], ["Si", 0.1667, 0.8333, 0.2229], ["Si", 0.0, 0.0, 0.2229], ["Si", 0.1667, 0.3333, 0.2229], ["Si", 0.3333, 0.6667, 0.2229], ["Si", 0.3333, 0.1667, 0.2229], ["Si", 0.5, 0.5, 0.2229], ["Si", 0.6667, 0.8333, 0.2229], ["Si", 0.5, 1.0, 0.2229], ["Si", 0.6667, 0.3333, 0.2229], ["Si", 0.8333, 0.6667, 0.2229], ["Si", 0.8333, 0.1667, 0.2229], ["C", 0.1667, 0.6667, 0.2369], ["C", 0.3333, 0.0, 0.2369], ["C", 0.1667, 0.1667, 0.2369], ["C", 0.3333, 0.5, 0.2369], ["C", 0.5, 0.8333, 0.2369], ["C", 0.5, 0.3333, 0.2369], ["C", 0.6667, 0.6667, 0.2369], ["C", 0.8333, 0.0, 0.2369], ["C", 0.6667, 0.1667, 0.2369], ["C", 0.8333, 0.5, 0.2369], ["C", 0.0, 0.8333, 0.2369], ["C", 0.0, 0.3333, 0.2369], ["H", 0.1667, 0.6667, 0.2606], ["H", 0.3333, 0.0, 0.2606], ["H", 0.1667, 0.1667, 0.2606], ["H", 0.3333, 0.5, 0.2606], ["H", 0.5, 0.8333, 0.2606], ["H", 0.5, 0.3333, 0.2606], ["H", 0.6667, 0.6667, 0.2606], ["H", 0.8333, 0.0, 0.2606], ["H", 0.6667, 0.1667, 0.2606], ["H", 0.8333, 0.5, 0.2606], ["H", 0.0, 0.8333, 0.2606], ["H", 0.0, 0.3333, 0.2606], ["O", 0.3268, 0.6251, 0.8947], ["O", 0.2628, 0.2543, 0.8675], ["O", 0.818, 0.1625, 0.6416], ["Y", 0.1925, 0.6904, 0.9308], ["O", 0.0694, 0.222, 0.7497], ["O", 0.6149, 0.9321, 0.9115], ["O", 0.648, 0.3479, 0.9634], ["Y", 0.6443, 0.9812, 0.6752], ["O", 0.9934, 0.4933, 0.6433], ["O", 0.8343, 0.8711, 0.8337], ["O", 0.9942, 0.6775, 0.9105], ["O", 0.4943, 0.5047, 0.6415], ["Y", 0.5845, 0.3653, 0.7825], ["O", 0.8498, 0.647, 0.8601], ["O", 0.1558, 0.8339, 0.9629], ["O", 0.8123, 0.105, 0.7857], ["O", 0.8375, 0.7082, 0.6468], ["O", 0.3213, 0.6711, 0.6425], ["O", 0.222, 0.845, 0.7015], ["Y", 0.4254, 0.6992, 0.848], ["O", 0.0274, 0.0265, 0.9657], ["Y", 0.3299, 0.093, 0.8875], ["Ge", 0.7696, 0.7543, 0.8648], ["O", 0.6874, 0.8435, 0.6445], ["O", 0.2413, 0.9811, 0.7703], ["Y", 0.1714, 0.1375, 0.7766], ["Ge", 0.3862, 0.3131, 0.7144], ["O", 0.4723, 0.1022, 0.854], ["O", 0.1246, 0.0724, 0.9135], ["Ge", 0.2015, 0.1802, 0.945], ["Ge", 0.5912, 0.6247, 0.7279], ["O", 0.6914, 0.7786, 0.7055], ["Y", 0.9368, 0.2902, 0.8147], ["O", 0.3242, 0.1545, 0.9675], ["Ge", 0.7213, 0.2252, 0.7226], ["O", 0.9945, 0.5093, 0.9618], ["Y", 0.1793, 0.9948, 0.6736], ["O", 0.7291, 0.3068, 0.8147], ["Ge", 0.1588, 0.4562, 0.8802], ["O", 0.6691, 0.5867, 0.7574], ["O", 0.1698, 0.5552, 0.6918], ["Y", 0.0895, 0.745, 0.8642], ["Y", 0.0832, 0.8168, 0.743], ["O", 0.4998, 0.0013, 0.9637], ["Y", 0.0191, 0.0691, 0.8623], ["O", 0.1156, 0.2193, 0.8178], ["Y", 0.3755, 0.5378, 0.6741], ["O", 0.6361, 0.8246, 0.7735], ["O", 0.8652, 0.0318, 0.6874], ["Y", 0.4374, 0.8277, 0.742], ["O", 0.3747, 0.2372, 0.8096], ["O", 0.8071, 0.1507, 0.962], ["O", 0.662, 0.3084, 0.745], ["Ge", 0.1077, 0.6324, 0.7951], ["O", 0.1757, 0.3524, 0.6434], ["O", 0.586, 0.9228, 0.8332], ["O", 0.179, 0.3178, 0.9625], ["Y", 0.9899, 0.3252, 0.6699], ["Ge", 0.6416, 0.965, 0.7958], ["Ge", 0.2992, 0.3224, 0.8318], ["O", 0.2104, 0.6983, 0.7579], ["O", 0.4167, 0.6067, 0.7339], ["Ge", 0.5388, 0.4005, 0.9411], ["O", 0.4312, 0.7975, 0.6902], ["O", 0.2427, 0.3334, 0.7009], ["O", 0.6602, 0.1984, 0.9163], ["O", 0.9855, 0.5345, 0.8318], ["Y", 0.5408, 0.7016, 0.925], ["O", 0.4936, 0.5048, 0.965], ["Y", 0.3493, 0.998, 0.8145], ["O", 0.5, 0.0318, 0.6438], ["Y", 0.8032, 0.7484, 0.7921], ["O", 0.4003, 0.1744, 0.6946], ["O", 0.9811, 0.6858, 0.784], ["O", 0.0074, 0.9951, 0.6438], ["Y", 0.9649, 0.8379, 0.9337], ["Ge", 0.5196, 0.2018, 0.662], ["O", 0.0887, 0.463, 0.7852], ["O", 0.7614, 0.3742, 0.8724], ["O", 0.1602, 0.9644, 0.8493], ["Ge", 0.7893, 0.4677, 0.8387], ["O", 0.5361, 0.4779, 0.7019], ["Ge", 0.2508, 0.7342, 0.675], ["O", 0.0478, 0.4598, 0.9074], ["O", 0.8927, 0.1773, 0.8575], ["O", 0.3486, 0.1682, 0.6416], ["O", 0.2662, 0.866, 0.8964], ["O", 0.8706, 0.8762, 0.8931], ["Y", 0.8655, 0.0316, 0.7379], ["O", 0.9808, 0.8699, 0.6983], ["O", 0.6932, 0.5331, 0.8163], ["O", 0.8313, 0.6734, 0.965], ["Y", 0.6747, 0.1295, 0.8695], ["O", 0.6505, 0.3464, 0.6416], ["O", 0.5908, 0.6889, 0.8748], ["Y", 0.1525, 0.4467, 0.7387], ["O", 0.4969, 0.9806, 0.7813], ["O", 0.38, 0.2954, 0.7522], ["Ge", 0.8498, 0.8603, 0.6711], ["O", 0.9102, 0.3057, 0.718], ["O", 0.2446, 0.7473, 0.8227], ["Ge", 0.6483, 0.06, 0.9391], ["O", 0.3493, 0.6724, 0.9619], ["O", 0.6539, 0.0341, 0.7265], ["O", 0.669, 0.8301, 0.9631], ["O", 0.3783, 0.2886, 0.9221], ["O", 0.1864, 0.8264, 0.6446], ["O", 0.3772, 0.5054, 0.8253], ["Y", 0.8335, 0.4499, 0.92], ["O", 0.6583, 0.2023, 0.6855], ["O", 0.6597, 0.5284, 0.9172], ["O", 0.9612, 0.9237, 0.7627]]}, "structure_after_r2scan": {"lattice_angstrom": [[9.228, 5.328, 0.0], [-9.228, 5.328, 0.0], [0.0, 0.0, 45.177]], "sites_fractional": [["Si", 0.998, 0.4993, 0.6079], ["Si", 0.1697, 0.8295, 0.6072], ["Si", 0.0028, 0.0002, 0.6076], ["Si", 0.1697, 0.3382, 0.6075], ["Si", 0.3309, 0.6671, 0.6065], ["Si", 0.337, 0.1695, 0.6056], ["Si", 0.501, 0.5023, 0.6063], ["Si", 0.6711, 0.8339, 0.6075], ["Si", 0.5006, 0.0066, 0.6065], ["Si", 0.6659, 0.3383, 0.606], ["Si", 0.8341, 0.675, 0.6105], ["Si", 0.8315, 0.1659, 0.6061], ["C", 0.1648, 0.6643, 0.5924], ["C", 0.3323, 0.9992, 0.5924], ["C", 0.1679, 0.1684, 0.5937], ["C", 0.3335, 0.5028, 0.5922], ["C", 0.5016, 0.8366, 0.5945], ["C", 0.4993, 0.335, 0.5915], ["C", 0.6683, 0.6683, 0.5928], ["C", 0.8354, 0.9995, 0.5928], ["C", 0.6661, 0.1697, 0.5921], ["C", 0.8329, 0.5055, 0.5943], ["C", 0.0027, 0.8331, 0.5938], ["C", 0.9992, 0.3327, 0.5927], ["Si", 0.1662, 0.6662, 0.551], ["Si", 0.3332, 0.9998, 0.5509], ["Si", 0.1669, 0.1672, 0.5515], ["Si", 0.3334, 0.5007, 0.551], ["Si", 0.5008, 0.8343, 0.5517], ["Si", 0.5001, 0.3339, 0.5506], ["Si", 0.668, 0.6674, 0.5514], ["Si", 0.8342, 1.0, 0.5512], ["Si", 0.6667, 0.1675, 0.5508], ["Si", 0.8337, 0.5021, 0.5519], ["Si", 0.0004, 0.8329, 0.5517], ["Si", 0.0004, 0.3337, 0.5513], ["C", 0.1667, 0.5, 0.5371], ["C", 0.3333, 0.8333, 0.5371], ["C", 0.1667, 1.0, 0.5371], ["C", 0.3333, 0.3333, 0.5371], ["C", 0.5, 0.6667, 0.5371], ["C", 0.5, 0.1667, 0.5371], ["C", 0.6667, 0.5, 0.5371], ["C", 0.8333, 0.8333, 0.5371], ["C", 0.6667, 1.0, 0.5371], ["C", 0.8333, 0.3333, 0.5371], ["C", 0.0, 0.6667, 0.5371], ["C", 0.0, 0.1667, 0.5371], ["Si", 0.1667, 0.5, 0.4951], ["Si", 0.3333, 0.8333, 0.4951], ["Si", 0.1667, 1.0, 0.4951], ["Si", 0.3333, 0.3333, 0.4951], ["Si", 0.5, 0.6667, 0.4951], ["Si", 0.5, 0.1667, 0.4951], ["Si", 0.6667, 0.5, 0.4951], ["Si", 0.8333, 0.8333, 0.4951], ["Si", 0.6667, 1.0, 0.4951], ["Si", 0.8333, 0.3333, 0.4951], ["Si", 0.0, 0.6667, 0.4951], ["Si", 0.0, 0.1667, 0.4951], ["C", 0.1667, 0.6667, 0.4812], ["C", 0.3333, 0.0, 0.4812], ["C", 0.1667, 0.1667, 0.4812], ["C", 0.3333, 0.5, 0.4812], ["C", 0.5, 0.8333, 0.4812], ["C", 0.5, 0.3333, 0.4812], ["C", 0.6667, 0.6667, 0.4812], ["C", 0.8333, 0.0, 0.4812], ["C", 0.6667, 0.1667, 0.4812], ["C", 0.8333, 0.5, 0.4812], ["C", 0.0, 0.8333, 0.4812], ["C", 0.0, 0.3333, 0.4812], ["Si", 0.1667, 0.6667, 0.4394], ["Si", 0.3333, 0.0, 0.4394], ["Si", 0.1667, 0.1667, 0.4394], ["Si", 0.3333, 0.5, 0.4394], ["Si", 0.5, 0.8333, 0.4394], ["Si", 0.5, 0.3333, 0.4394], ["Si", 0.6667, 0.6667, 0.4394], ["Si", 0.8333, 0.0, 0.4394], ["Si", 0.6667, 0.1667, 0.4394], ["Si", 0.8333, 0.5, 0.4394], ["Si", 0.0, 0.8333, 0.4394], ["Si", 0.0, 0.3333, 0.4394], ["C", 1.0, 0.5, 0.4256], ["C", 0.1667, 0.8333, 0.4256], ["C", 0.0, 0.0, 0.4256], ["C", 0.1667, 0.3333, 0.4256], ["C", 0.3333, 0.6667, 0.4256], ["C", 0.3333, 0.1667, 0.4256], ["C", 0.5, 0.5, 0.4256], ["C", 0.6667, 0.8333, 0.4256], ["C", 0.5, 1.0, 0.4256], ["C", 0.6667, 0.3333, 0.4256], ["C", 0.8333, 0.6667, 0.4256], ["C", 0.8333, 0.1667, 0.4256], ["Si", 1.0, 0.5, 0.3837], ["Si", 0.1667, 0.8333, 0.3837], ["Si", 0.0, 0.0, 0.3837], ["Si", 0.1667, 0.3333, 0.3837], ["Si", 0.3333, 0.6667, 0.3837], ["Si", 0.3333, 0.1667, 0.3837], ["Si", 0.5, 0.5, 0.3837], ["Si", 0.6667, 0.8333, 0.3837], ["Si", 0.5, 1.0, 0.3837], ["Si", 0.6667, 0.3333, 0.3837], ["Si", 0.8333, 0.6667, 0.3837], ["Si", 0.8333, 0.1667, 0.3837], ["C", 0.1667, 0.6667, 0.3697], ["C", 0.3333, 0.0, 0.3697], ["C", 0.1667, 0.1667, 0.3697], ["C", 0.3333, 0.5, 0.3697], ["C", 0.5, 0.8333, 0.3697], ["C", 0.5, 0.3333, 0.3697], ["C", 0.6667, 0.6667, 0.3697], ["C", 0.8333, 0.0, 0.3697], ["C", 0.6667, 0.1667, 0.3697], ["C", 0.8333, 0.5, 0.3697], ["C", 0.0, 0.8333, 0.3697], ["C", 0.0, 0.3333, 0.3697], ["H", 0.1667, 0.6667, 0.346], ["H", 0.3333, 0.0, 0.346], ["H", 0.1667, 0.1667, 0.346], ["H", 0.3333, 0.5, 0.346], ["H", 0.5, 0.8333, 0.346], ["H", 0.5, 0.3333, 0.346], ["H", 0.6667, 0.6667, 0.346], ["H", 0.8333, 0.0, 0.346], ["H", 0.6667, 0.1667, 0.346], ["H", 0.8333, 0.5, 0.346], ["H", 0.0, 0.8333, 0.346], ["H", 0.0, 0.3333, 0.346], ["Si", 0.9984, 0.5, 0.9971], ["Si", 0.1647, 0.8317, 0.9985], ["Si", 0.0038, 0.0032, 0.0009], ["Si", 0.1681, 0.3294, 0.9982], ["Si", 0.3376, 0.6672, 0.9978], ["Si", 0.3311, 0.1614, 0.0028], ["Si", 0.4987, 0.5006, 0.0009], ["Si", 0.6682, 0.8316, 0.9986], ["Si", 0.499, 0.9977, 0.9998], ["Si", 0.6629, 0.3346, 0.9998], ["Si", 0.8327, 0.6671, 0.9998], ["Si", 0.8283, 0.1623, 0.9978], ["C", 0.1665, 0.6642, 0.0125], ["C", 0.332, 0.9946, 0.0144], ["C", 0.1669, 0.167, 0.0155], ["C", 0.3304, 0.498, 0.0133], ["C", 0.5006, 0.8319, 0.0137], ["C", 0.4975, 0.3324, 0.0145], ["C", 0.6645, 0.6648, 0.0145], ["C", 0.8328, 0.999, 0.0133], ["C", 0.6649, 0.167, 0.0131], ["C", 0.8313, 0.4978, 0.0136], ["C", 0.9993, 0.833, 0.0142], ["C", 0.9982, 0.3297, 0.0112], ["Si", 0.1672, 0.6666, 0.0546], ["Si", 0.3332, 0.9985, 0.0558], ["Si", 0.1668, 0.1675, 0.0562], ["Si", 0.3327, 0.5, 0.0552], ["Si", 0.5004, 0.8331, 0.0552], ["Si", 0.5003, 0.3339, 0.056], ["Si", 0.6669, 0.6671, 0.0557], ["Si", 0.8333, 0.0001, 0.0551], ["Si", 0.667, 0.1673, 0.0551], ["Si", 0.8337, 0.5, 0.0552], ["Si", 0.0005, 0.8336, 0.0555], ["Si", 0.0, 0.333, 0.0543], ["C", 0.1667, 0.5, 0.0695], ["C", 0.3333, 0.8333, 0.0695], ["C", 0.1667, 1.0, 0.0695], ["C", 0.3333, 0.3333, 0.0695], ["C", 0.5, 0.6667, 0.0695], ["C", 0.5, 0.1667, 0.0695], ["C", 0.6667, 0.5, 0.0695], ["C", 0.8333, 0.8333, 0.0695], ["C", 0.6667, 1.0, 0.0695], ["C", 0.8333, 0.3333, 0.0695], ["C", 0.0, 0.6667, 0.0695], ["C", 0.0, 0.1667, 0.0695], ["Si", 0.1667, 0.5, 0.1115], ["Si", 0.3333, 0.8333, 0.1115], ["Si", 0.1667, 1.0, 0.1115], ["Si", 0.3333, 0.3333, 0.1115], ["Si", 0.5, 0.6667, 0.1115], ["Si", 0.5, 0.1667, 0.1115], ["Si", 0.6667, 0.5, 0.1115], ["Si", 0.8333, 0.8333, 0.1115], ["Si", 0.6667, 1.0, 0.1115], ["Si", 0.8333, 0.3333, 0.1115], ["Si", 0.0, 0.6667, 0.1115], ["Si", 0.0, 0.1667, 0.1115], ["C", 0.1667, 0.6667, 0.1254], ["C", 0.3333, 0.0, 0.1254], ["C", 0.1667, 0.1667, 0.1254], ["C", 0.3333, 0.5, 0.1254], ["C", 0.5, 0.8333, 0.1254], ["C", 0.5, 0.3333, 0.1254], ["C", 0.6667, 0.6667, 0.1254], ["C", 0.8333, 0.0, 0.1254], ["C", 0.6667, 0.1667, 0.1254], ["C", 0.8333, 0.5, 0.1254], ["C", 0.0, 0.8333, 0.1254], ["C", 0.0, 0.3333, 0.1254], ["Si", 0.1667, 0.6667, 0.1672], ["Si", 0.3333, 0.0, 0.1672], ["Si", 0.1667, 0.1667, 0.1672], ["Si", 0.3333, 0.5, 0.1672], ["Si", 0.5, 0.8333, 0.1672], ["Si", 0.5, 0.3333, 0.1672], ["Si", 0.6667, 0.6667, 0.1672], ["Si", 0.8333, 0.0, 0.1672], ["Si", 0.6667, 0.1667, 0.1672], ["Si", 0.8333, 0.5, 0.1672], ["Si", 0.0, 0.8333, 0.1672], ["Si", 0.0, 0.3333, 0.1672], ["C", 1.0, 0.5, 0.181], ["C", 0.1667, 0.8333, 0.181], ["C", 0.0, 0.0, 0.181], ["C", 0.1667, 0.3333, 0.181], ["C", 0.3333, 0.6667, 0.181], ["C", 0.3333, 0.1667, 0.181], ["C", 0.5, 0.5, 0.181], ["C", 0.6667, 0.8333, 0.181], ["C", 0.5, 1.0, 0.181], ["C", 0.6667, 0.3333, 0.181], ["C", 0.8333, 0.6667, 0.181], ["C", 0.8333, 0.1667, 0.181], ["Si", 1.0, 0.5, 0.2229], ["Si", 0.1667, 0.8333, 0.2229], ["Si", 0.0, 0.0, 0.2229], ["Si", 0.1667, 0.3333, 0.2229], ["Si", 0.3333, 0.6667, 0.2229], ["Si", 0.3333, 0.1667, 0.2229], ["Si", 0.5, 0.5, 0.2229], ["Si", 0.6667, 0.8333, 0.2229], ["Si", 0.5, 1.0, 0.2229], ["Si", 0.6667, 0.3333, 0.2229], ["Si", 0.8333, 0.6667, 0.2229], ["Si", 0.8333, 0.1667, 0.2229], ["C", 0.1667, 0.6667, 0.2369], ["C", 0.3333, 0.0, 0.2369], ["C", 0.1667, 0.1667, 0.2369], ["C", 0.3333, 0.5, 0.2369], ["C", 0.5, 0.8333, 0.2369], ["C", 0.5, 0.3333, 0.2369], ["C", 0.6667, 0.6667, 0.2369], ["C", 0.8333, 0.0, 0.2369], ["C", 0.6667, 0.1667, 0.2369], ["C", 0.8333, 0.5, 0.2369], ["C", 0.0, 0.8333, 0.2369], ["C", 0.0, 0.3333, 0.2369], ["H", 0.1667, 0.6667, 0.2606], ["H", 0.3333, 0.0, 0.2606], ["H", 0.1667, 0.1667, 0.2606], ["H", 0.3333, 0.5, 0.2606], ["H", 0.5, 0.8333, 0.2606], ["H", 0.5, 0.3333, 0.2606], ["H", 0.6667, 0.6667, 0.2606], ["H", 0.8333, 0.0, 0.2606], ["H", 0.6667, 0.1667, 0.2606], ["H", 0.8333, 0.5, 0.2606], ["H", 0.0, 0.8333, 0.2606], ["H", 0.0, 0.3333, 0.2606], ["O", 0.3306, 0.6091, 0.8951], ["O", 0.2723, 0.2303, 0.8669], ["O", 0.8189, 0.1576, 0.6415], ["Y", 0.1902, 0.6794, 0.9317], ["O", 0.0751, 0.2016, 0.7489], ["O", 0.6187, 0.9253, 0.9115], ["O", 0.6471, 0.3408, 0.9631], ["Y", 0.6423, 0.971, 0.6751], ["O", 0.9945, 0.4915, 0.6432], ["O", 0.838, 0.8519, 0.8332], ["O", 0.9926, 0.6679, 0.9107], ["O", 0.4966, 0.5014, 0.6413], ["Y", 0.5875, 0.3439, 0.7824], ["O", 0.8533, 0.6291, 0.8595], ["O", 0.1552, 0.8277, 0.9628], ["O", 0.8182, 0.0848, 0.7854], ["O", 0.8358, 0.7013, 0.6465], ["O", 0.3219, 0.6644, 0.6429], ["O", 0.2103, 0.8248, 0.7004], ["Y", 0.4295, 0.6832, 0.8481], ["O", 0.0275, 0.0222, 0.9651], ["Y", 0.3369, 0.0768, 0.8885], ["Ge", 0.7739, 0.7372, 0.8647], ["O", 0.6835, 0.8361, 0.6438], ["O", 0.2438, 0.9607, 0.7706], ["Y", 0.1736, 0.1163, 0.7769], ["Ge", 0.3863, 0.2944, 0.7144], ["O", 0.4737, 0.0797, 0.8545], ["O", 0.1285, 0.0615, 0.9133], ["Ge", 0.2017, 0.1736, 0.9446], ["Ge", 0.5969, 0.6026, 0.7262], ["O", 0.6879, 0.7525, 0.7021], ["Y", 0.9403, 0.2699, 0.8147], ["O", 0.3236, 0.1485, 0.9673], ["Ge", 0.7269, 0.2096, 0.723], ["O", 0.9924, 0.5029, 0.9616], ["Y", 0.1761, 0.983, 0.6735], ["O", 0.7333, 0.286, 0.8147], ["Ge", 0.1682, 0.4314, 0.8851], ["O", 0.6748, 0.5694, 0.7562], ["O", 0.172, 0.5411, 0.6919], ["Y", 0.0921, 0.7244, 0.8646], ["Y", 0.0859, 0.7966, 0.7433], ["O", 0.4979, 0.9944, 0.9637], ["Y", 0.0251, 0.0521, 0.8624], ["O", 0.1199, 0.2001, 0.8181], ["Y", 0.3772, 0.5264, 0.6746], ["O", 0.6347, 0.8031, 0.7738], ["O", 0.8595, 0.0152, 0.6869], ["Y", 0.4453, 0.8084, 0.743], ["O", 0.3787, 0.2178, 0.8092], ["O", 0.8061, 0.1477, 0.9616], ["O", 0.6781, 0.2999, 0.7458], ["Ge", 0.1118, 0.6114, 0.7953], ["O", 0.1751, 0.3488, 0.6433], ["O", 0.592, 0.906, 0.8333], ["O", 0.1785, 0.3128, 0.9618], ["Y", 0.9887, 0.321, 0.6696], ["Ge", 0.6469, 0.9474, 0.796], ["Ge", 0.3041, 0.3021, 0.8318], ["O", 0.2162, 0.6785, 0.7579], ["O", 0.4235, 0.5879, 0.7318], ["Ge", 0.5382, 0.3926, 0.9409], ["O", 0.431, 0.7891, 0.6911], ["O", 0.2455, 0.3165, 0.7002], ["O", 0.6505, 0.1853, 0.9158], ["O", 0.9902, 0.5152, 0.8315], ["Y", 0.5448, 0.6952, 0.9252], ["O", 0.4966, 0.5015, 0.9643], ["Y", 0.3515, 0.9768, 0.815], ["O", 0.5015, 0.0261, 0.6436], ["Y", 0.806, 0.7285, 0.7917], ["O", 0.3994, 0.1542, 0.6948], ["O", 0.9854, 0.665, 0.7839], ["O", 0.0079, 0.9887, 0.6438], ["Y", 0.9685, 0.8313, 0.9336], ["Ge", 0.5211, 0.1925, 0.6625], ["O", 0.0933, 0.4422, 0.7851], ["O", 0.7652, 0.3572, 0.8721], ["O", 0.1625, 0.9418, 0.8494], ["Ge", 0.7945, 0.4491, 0.8381], ["O", 0.5394, 0.4536, 0.7009], ["Ge", 0.251, 0.7213, 0.6756], ["O", 0.0491, 0.4585, 0.9062], ["O", 0.8967, 0.1585, 0.8574], ["O", 0.3509, 0.1636, 0.642], ["O", 0.2673, 0.8484, 0.8972], ["O", 0.8745, 0.861, 0.8926], ["Y", 0.8729, 0.0145, 0.737], ["O", 0.9794, 0.8622, 0.6989], ["O", 0.6966, 0.5124, 0.8156], ["O", 0.8276, 0.6691, 0.9647], ["Y", 0.6786, 0.1132, 0.8697], ["O", 0.651, 0.3384, 0.642], ["O", 0.5957, 0.6761, 0.8748], ["Y", 0.1552, 0.4273, 0.7386], ["O", 0.5028, 0.965, 0.7815], ["O", 0.3826, 0.275, 0.752], ["Ge", 0.8455, 0.8459, 0.6717], ["O", 0.9159, 0.2911, 0.7176], ["O", 0.2495, 0.7274, 0.8226], ["Ge", 0.6461, 0.052, 0.9392], ["O", 0.3502, 0.6673, 0.9619], ["O", 0.6594, 0.0191, 0.7265], ["O", 0.6683, 0.8281, 0.9631], ["O", 0.3769, 0.2834, 0.9218], ["O", 0.1868, 0.8227, 0.6437], ["O", 0.3752, 0.4855, 0.8266], ["Y", 0.8307, 0.4391, 0.9194], ["O", 0.6611, 0.1932, 0.686], ["O", 0.6607, 0.5158, 0.9165], ["O", 0.9634, 0.9031, 0.7625]]}, "definitions": "The barrier for holes is the channel's valence edge less the insulator's, and that for electrons is the insulator's conduction edge less the channel's. By our own rule, the glass's valence edge passes over one filled level for every 20 anions, which in oxides usually puts it 0.2 to 0.7 eV under the highest, and with nitrogen can put it further. Its conduction edge passes over up to as many empty levels that are spread over fewer than ten atoms.", "notes_on_the_results": {"why_null": "Most of this design's stacks have no gap, so charge can cross their interfaces and pin the line-up. The mean barriers are left null, as are those of each stack with no gap."}, "run_times": ["r²SCAN and HSE06 on the channel's crystal (8 atoms): 8 s on 16 vCPUs (Intel Xeon).", "melt, quench and vibrations of the glass with PET-MAD, 6 runs (108 atoms): 858 to 2,234 s each on 4 vCPUs (AMD EPYC, Intel Xeon).", "r²SCAN relaxation of the glass in the DFT code, 6 runs (108 atoms): 226 to 385 s each on 16 vCPUs (AMD EPYC, Intel Xeon).", "levels of the glass in the DFT code, once with HSE06 and twice with dielectric-dependent PBE0, 6 runs (108 atoms): 315 to 548 s each on 16 vCPUs (AMD EPYC).", "melt and quench of the insulator on the channel with PET-MAD, 10 runs (280 atoms): 700 to 2,148 s each on 16 vCPUs (AMD EPYC, Intel Xeon).", "r²SCAN relaxation of the stack in the DFT code, 10 runs (376 atoms): 176 to 709 s each on 16 vCPUs (AMD EPYC, Intel Xeon)."]}